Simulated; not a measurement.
{"formula": "SrFeIrAs2", "space_group": "I-4m2", "property": "electric field gradients and quadrupole couplings", "method": {"name": "r²SCAN", "program": "dft", "known_error": "These runs use the DFT code's usual PAW data, as the ground state did."}, "notes": ["The gradients are for atoms at rest. Vzz is the tensor's principal value of largest size. A coupling is the size of eQVzz/h, for the isotope's tabulated quadrupole moment Q (Stone, IAEA, INDC(NDS)-0833, 2021).", "Spin–orbit coupling is left out, which can move the gradients at and beside Ir. In our tests it moved some heavy elements' by next to nothing, and Bi's in Bi₂Se₃ by over half.", "The gradients are those of the magnetic state, whose order, uneven filling of the orbitals or slight distortion can give a site a gradient or an asymmetry that the structure's symmetry forbids. Where it makes a site's atoms differ, the largest is given. An NQR line leaves out the hyperfine field of that order, which would split it.", "The remaining notes are on the crystal's structure and ground state.", "r²SCAN puts the magnetic metals Cr, Fe and Co too low in energy beside many of their compounds, so one that has been made can seem unstable, most of all where that element is among its competing phases.", "r²SCAN can give a metal moments that are too large, or that the real one lacks, and can choose the wrong order."], "caution": "Some of these results are doubtful; see the notes after them.", "structure": {"cell": {"a": 4.028, "c": 12.27}, "sites": [["Sr", "2a", 0, 0, 0], ["Fe", "2c", 0, 0.5, 0.25], ["Ir", "2d", 0, 0.5, 0.75], ["As", "4e", 0, 0, 0.3631]], "relaxed_in": "r²SCAN", "starting_structure": "a calculated one from the Open Quantum Materials Database"}, "values": {"sites": {"Sr": {"Vzz_1e21_V_per_m2": -2.29, "asymmetry": 0.09, "isotope": "87Sr", "quadrupole_coupling_size_MHz": 16.9, "highest_NQR_line_MHz": 2.82}, "Fe": {"Vzz_1e21_V_per_m2": 2.13, "asymmetry": 0.11}, "Ir": {"Vzz_1e21_V_per_m2": 9.11, "asymmetry": 0.11, "Vzz_axis": "along c", "isotope": "191Ir", "quadrupole_coupling_size_MHz": 180, "highest_NQR_line_MHz": 90.1}, "As": {"Vzz_1e21_V_per_m2": -5.02, "asymmetry": 0.84, "isotope": "75As", "quadrupole_coupling_size_MHz": 37.8, "highest_NQR_line_MHz": 21.0}}}, "ground_state": {"method": "r²SCAN", "program": "dft", "energy_above_hull_meV_per_atom": 108, "magnetic_order": "antiferromagnetic"}, "notes_on_the_results": {"notes": ["By Löwdin's projections in the DFT code, Ir's d orbitals hold 8.14 electrons, and dxy + dx²−y² − (dxz + dyz)/2 − dz² is −0.01, with z along the axis of Vzz. These counts move charge from anions to cations, so they compare only between sites with like neighbours, and to about 0.03 electron. A positive imbalance makes Vzz more positive, but uneven p orbitals, which aren't counted, often outweigh it.", "The gradient at Ir is less sure than the known error says.", "At Sr, Fe and As, a coarser mesh of k-points may change the gradient by up to a quarter, or by 0.04 × 10²¹ V/m² where it is small.", "Where the asymmetry is near 1, Vzz's sign and axis say little."]}, "run_times": {"this_property": ["r²SCAN single point with electric field gradients (10 atoms, 2,000 k-points, spin-polarised): 4.6 min on 16 vCPUs (Intel Xeon).", "r²SCAN single point with electric field gradients on a coarser k-mesh as a check (10 atoms, 972 k-points, spin-polarised): 2.0 min on 16 vCPUs (Intel Xeon).", "r²SCAN single point (10 atoms, 432 k-points, spin-polarised): 92 s on 16 vCPUs (AMD EPYC).", "Together these used 2.2 vCPU-hours."]}}